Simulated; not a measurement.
{"formula": "ScPt3", "space_group": "Pm-3m", "property": "electron–phonon coupling and superconductivity", "method": {"name": "Harmonic phonons and their coupling to the electrons by linear response in r²SCAN, without spin–orbit coupling, and then the isotropic Eliashberg equations, with an assumed μ* of 0.13, the conventional value (arXiv:cond-mat/9604124), which we take at the phonons' root mean square energy", "program": "dft", "known_error": "In our tests on 39 superconductors it gave 0.3 to 5.5 times the measured transition temperature, and typically 1.3 times, on 20 its λ was typically 1.5 times the value inferred from experiment, and a few metals that hardly superconduct, or don't, got transitions of up to 12 K."}, "notes": ["The mesh of phonons stands for a supercell 12 Å wide. The electrons' smearing of 0.4 eV, with which the phonons were calculated, can hide a weak charge-density wave. For the sums over the Fermi surface, the phonons and their coupling were interpolated onto a much denser mesh.", "Spin–orbit coupling is left out, which may matter with Pt.", "A transition temperature of zero means that none was found down to 0.1 K."], "caution": "Some of these results are doubtful; see the notes after them.", "structure": {"cell": {"a": 3.978}, "sites": [["Sc", "1a", 0, 0, 0], ["Pt", "3c", 0, 0.5, 0.5]], "relaxed_in": "r²SCAN", "starting_structure": "a measured one from the Crystallography Open Database"}, "values": {"electron_phonon_coupling_lambda": 0.33, "lambda_by_the_element_that_moves": {"Sc": 0.02, "Pt": 0.31}, "three_lowest_branches_share_of_lambda_percent": 45, "most_strongly_coupled_share_of_the_zone_that_gives_half_of_lambda_percent": 45, "superconducting_temperature_K": 0.0, "superconducting_temperature_at_other_mu_star_K": {"0.10": 0.16, "0.16": 0}, "superconducting_temperature_anisotropic_K": 0.0, "sommerfeld_coefficient_with_phonon_enhancement_mJ_per_K2_per_mol_of_formula_units": 9.4, "states_of_both_spins_at_fermi_level_per_eV_per_atom": 0.75, "plasma_energy_eV": 5.0, "root_mean_square_fermi_speed_1e6_m_per_s": 0.45, "coupling_weighted_logarithmic_mean_phonon_energy_meV": 13, "coupling_weighted_root_mean_square_phonon_energy_meV": 15, "lambda_times_mean_square_phonon_energy_meV2": 70, "phonon_energy_below_which_half_of_lambda_lies_meV": 13, "highest_phonon_energy_meV": 33}, "ground_state": {"method": "r²SCAN", "program": "dft", "energy_above_hull_meV_per_atom": 0, "magnetic_order": "none"}, "notes_on_the_results": {"notes": ["With an eighth of the points on the mesh for the Fermi surface, λ comes out 2% higher. The full mesh's density of states is within 3% of the converged one. The phonons' own mesh wasn't refined. The phonons were calculated directly at none of the wavevectors that would double the primitive cell, so an instability there could be missed."]}, "run_times": {"this_property": ["r²SCAN single point (4 atoms, 128 k-points): 4 s on 4 vCPUs (AMD EPYC).", "r²SCAN relaxation, 2 runs (4 atoms, 2 steps): 5 s (686 k-points) and 11 s (3,456 k-points) on 4 vCPUs (AMD EPYC).", "r²SCAN DFPT electron–phonon coupling with its ground state, Boltzmann resistivity and Eliashberg equations (4 atoms, 9×9×9 k-mesh, 3×3×3 q-mesh, 24×24×24 fine k- and q-mesh): 3.1 min on 16 vCPUs (AMD EPYC).", "Together these used 51 vCPU-minutes."]}}